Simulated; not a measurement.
{"formula": "Y3CoCu2", "space_group": "Pnma", "property": "relaxed structure and formation energy", "method": {"name": "r²SCAN", "program": "dft", "known_error": "On magnetic metals in our tests, it missed measured formation enthalpies by 0.08 eV per atom and volumes by 2% on average. Its competing phases and elements may have used any of our builds. Put on one zero, their energies agreed within 0.13 meV per atom in nine of ten, but about one magnetic run in fifty ended in another state."}, "notes": ["A learned potential took the relaxation's first steps, and DFT finished it. No distortion of lower symmetry was looked for, except any that an order of spins or orbitals brings, so the crystal may be unstable against one.", "The hull is built from a list of measured and predicted phases of these elements, in the same method. Most of those were relaxed by a learned potential and then loosely by DFT, which in a few left the potential's cell as it was.", "In our tests the cohesive energies of 22 transition metals missed by 0.4 eV per atom on average, and a compound carries its elements' errors in proportion.", "The states at the Fermi level are averaged over about 0.1 eV.", "A label such as Y1 counts that element's sites, in the structure's order.", "The formation energy is relative to hcp Y (ferromagnetic in r²SCAN, unlike the real metal; the moments lower that metal by about 40 meV per Y atom), ferromagnetic fcc Co (lower in r²SCAN than its usual form) and fcc Cu.", "Our list of phases has no other structure of this formula, so none was compared.", "r²SCAN puts the magnetic metals Cr, Fe and Co too low in energy beside many of their compounds, so one that has been made can seem unstable, most of all where that element is among its competing phases. In our tests, the formation energies of CoSb, Co₂P, Zr₂Co, HfCo₂, FeGe, FeSi and Cr₃Si lay about 0.1 to 0.2 eV per atom above measured ones, but those of Pt's alloys with Cr or Fe (CrPt₃, FePt, FePt₃ and Fe₃Pt) lay about as far below.", "r²SCAN can give a metal moments that are too large, or that the real one lacks, and can choose the wrong order."], "structure": {"cell": {"a": 11.218, "b": 3.922, "c": 11.76}, "sites": [["Y", "4c", 0.0488, 0.25, 0.1252], ["Y", "4c", 0.2245, 0.25, 0.7949], ["Y", "4c", 0.3746, 0.25, 0.0495], ["Co", "4c", 0.119, 0.25, 0.3673], ["Cu", "4c", 0.3068, 0.25, 0.4884], ["Cu", "4c", 0.4873, 0.25, 0.8129]], "relaxed_in": "r²SCAN", "before_relaxation": {"source": "a calculated one from the Alexandria database", "space_group": "Pnma", "cell": {"a": 11.285, "b": 4.031, "c": 11.428}, "sites": [["Y", "4c", 0.0493, 0.25, 0.1259], ["Y", "4c", 0.2265, 0.25, 0.7933], ["Y", "4c", 0.3799, 0.25, 0.0512], ["Co", "4c", 0.1215, 0.25, 0.368], ["Cu", "4c", 0.3048, 0.25, 0.4923], ["Cu", "4c", 0.4865, 0.25, 0.8114]]}}, "values": {"formation_energy_eV_per_atom": -0.134, "energy_above_hull_meV_per_atom": 67, "cohesive_energy_eV_per_atom": 4.28, "band_gap_eV": 0.0, "states_at_fermi_level_per_eV_per_atom": 0.67, "unenhanced_sommerfeld_coefficient_mJ_per_K2_per_mol_of_atoms": 1.58, "density_g_per_cm3": 5.81, "volume_Å3_per_atom": 21.56, "magnetic_order": "antiferromagnetic", "kind_of_order_is_decided_in_this_method": true, "net_moment_μB_per_formula_unit": 0.0, "dimensions_of_bonding": 3, "is_polar": false, "nearest_neighbours_Å": {"Co–Cu": 2.38, "Y–Co": 2.77}, "neighbours": {"Y1": "1 Co at 2.95 Å, 5 Cu (2 at 2.98, 2 at 3.01 and 1 at 3.03 Å) and 7 Y (2 at 3.70, 3 at 3.76 and 2 at 3.78 Å)", "Y2": "2 Co at 2.77 Å, 4 Cu (1 at 2.95, 1 at 2.96 and 2 at 3.02 Å) and 7 Y at 3.44 to 3.78 Å [1 more Cu at 3.72 Å]", "Y3": "3 Co at 2.91 Å, 5 Cu (2 at 2.92, 2 at 2.98 and 1 at 3.06 Å) and 6 Y at 3.44 to 3.76 Å", "Co": "3 Cu (2 at 2.38 and 1 at 2.54 Å) and 6 Y (2 at 2.77, 3 at 2.91 and 1 at 2.95 Å)", "Cu1": "1 Co at 2.54 Å and 7 Y at 2.92 to 3.03 Å", "Cu2": "2 Co at 2.38 Å (111° apart) and 7 Y at 2.95 to 3.06 Å"}, "shortest_distances_of_other_pairs_Å": {"Co–Co": 3.92, "Cu–Cu": 3.92}, "lowest_mixture_of_other_formulas": [{"formula": "YCu", "space_group": "Pnma", "share_of_atoms": 0.667, "formation_energy_eV_per_atom": -0.242, "structure_is_from": "the Materials Project"}, {"formula": "YCo", "space_group": "R-3m", "share_of_atoms": 0.333, "formation_energy_eV_per_atom": -0.116, "structure_is_from": "the Materials Project"}], "energy_above_that_mixture_meV_per_atom": 67}, "notes_on_the_results": {"notes": ["The relaxed crystal is itself among the listed phases, one from Alexandria."]}, "run_times": {"relaxation_and_ground_state": ["The learned potential PET-OMat, first guess at the structure, which DFT may not use (24 atoms): 8 s on 4 vCPUs (AMD EPYC).", "r²SCAN single point (24 atoms, 20 k-points, spin-polarised): 2.9 min on 4 vCPUs (Intel Xeon).", "r²SCAN single point, 15 runs: from 15 s (24 atoms, 90 k-points, light settings) to 8.9 min (48 atoms, 48 k-points, spin-polarised, light settings) on 16 vCPUs (Intel Xeon), summing to 43 min.", "r²SCAN relaxation, 2 runs (24 atoms, spin-polarised): 2.9 min (84 k-points, 5 steps) and 5.1 min (90 k-points, 6 steps) on 16 vCPUs (Intel Xeon).", "r²SCAN single point with band energies (24 atoms, 162 k-points, bands at 87 k-points, spin-polarised): 3.7 min on 16 vCPUs (Intel Xeon).", "Together these used 15 vCPU-hours."]}}